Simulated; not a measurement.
{"formula": "MgRhF6", "space_group": "R-3", "property": "vacancy", "of": {"defect": "F vacancy", "charge": 0}, "method": {"name": "r²SCAN supercell, relaxed in a fixed cell", "program": "dft", "known_error": "In 25 pure metals the vacancy's energy was 0.3 eV from the measured one on average and up to 1.1 eV off, and five vacancies other than O's in compounds with a gap were 0.2 to 1.1 eV too low; no alloy or metallic compound was checked, and of magnetic compounds only two oxides, whose O vacancies were 0.3 and 0.9 eV too high."}, "notes": ["It is in a ferromagnetic supercell of 64 atoms that repeats every 10.0 Å.", "In the compound the chemical potential of F is at most its element's, and wherever it is lower, the vacancy costs less by as much.", "This functional tends to spread electrons that may really be localised, with a distortion and a deep level, and no starting structure was made to localise a single one.", "Only the neutral defect was calculated, though in a crystal with a gap a charged one may cost less.", "The remaining notes are on the crystal's structure and ground state.", "r²SCAN can choose the wrong magnetic order, or give one to a crystal that really has none."], "caution": "Some of these results are doubtful; see the notes after them.", "values": {"formation_energy_with_its_atom_put_in_its_element_eV": 3.21, "the_same_with_no_atom_moved_eV": 3.66, "element_as": "F₂ molecules", "change_of_net_moment_muB": -1.0}, "structure": {"cell": {"a": 4.995, "c": 13.551}, "sites": [["Mg", "3a", 0, 0, 0], ["Rh", "3b", 0, 0, 0.5], ["F", "18f", 0.0089, 0.3706, 0.2491]], "relaxed_in": "r²SCAN", "starting_structure": "a calculated one from the Materials Project"}, "ground_state": {"method": "r²SCAN", "program": "dft", "energy_above_hull_meV_per_atom": 0, "magnetic_order": "ferromagnetic", "kind_of_order_is_decided_in_this_method": false}, "notes_on_the_results": {"notes": ["Relaxing moves the nearest atoms: 1 Rh by 0.07 Å outwards; 1 Mg by 0.32 Å outwards.", "The crystal's gap in r²SCAN is 0.33 eV, and the vacancy leaves 1.0 electrons in the conduction band or near it. Electrons or holes crowd the band of so small a cell, and an estimate of that, 0.03 eV, has been taken off the energy. Even so, the vacancy's energy can lie 0.5 eV from a lone one's.", "A learned potential (PET-OMat) gave DFT its first guess, and found no other low minimum by pushing the atoms around this vacancy. From the undistorted crystal, DFT reached the same energy.", "The remaining notes are on the crystal's structure and ground state.", "The magnetic order is undecided, since the lowest states are too close to rank with confidence.", "The gap depends on the order: in r²SCAN and on the same k-points, another state, with opposed spins and no net moment, has a gap that is 0.11 eV wider.", "Without a U, the gap in r²SCAN of a compound with moments on an open d shell can be several times too narrow.", "The ground state leaves out spin–orbit coupling, which is strong on Rh, and can change or remove the moments, and with them the order and any gap."]}, "run_times": {"this_property": ["The learned potential PET-OMat, relaxations of a supercell with a vacancy (63 atoms, 1 defect position): 41 s on 16 vCPUs (Intel Xeon).", "r²SCAN relaxation in a fixed cell, 3 runs (16 k-points, spin-polarised): from 95 s (64 atoms, 6 steps) to 2.6 min (63 atoms, 8 steps) on 16 vCPUs (AMD EPYC), summing to 6.2 min.", "r²SCAN single point, 6 runs (63 atoms, spin-polarised): from 74 s (16 k-points) to 6.2 min (4×4×4 k-mesh) on 16 vCPUs (AMD EPYC), summing to 14 min.", "r²SCAN single point (8 atoms, 128 k-points, spin-polarised): 6 s on 4 vCPUs (AMD EPYC).", "Together these used 5.7 vCPU-hours.", "Its runs, timed or not, include those on the perfect crystal, but not any shared ones behind its element's energy."]}}